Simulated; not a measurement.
{"formula": "CsKSnSe2S", "space_group": "C2/m", "property": "spin–orbit splittings at the band edges", "method": {"name": "r²SCAN with spin–orbit coupling", "program": "dft", "known_error": "In our tests on 11 semiconductors with no atom heavier than tellurium, r²SCAN's split-off energies were typically 5% under the measured ones (in Carrier and Wei, arXiv:cond-mat/0403409), while its gaps are usually too narrow, and its spin splittings have had only one test against measurement (Sakano et al., arXiv:1205.3005)."}, "notes": ["The bands, and so the gap, were made self-consistent with spin–orbit coupling, with no atom moved.", "The crystal has an inversion, which with time reversal keeps every level twofold, so no band's spins are split.", "Coordinates of k are in the reciprocal axes of the conventional cell.", "The remaining notes are on the crystal's structure and ground state.", "The gap in r²SCAN+rVV10 is typically 20 to 30% too narrow, by our tests."], "structure": {"cell": {"a": 14.416, "b": 7.131, "c": 10.403, "beta": 128.48}, "sites": [["Cs", "4i", 0.201, 0, 0.8283], ["K", "4i", 0.4164, 0, 0.642], ["Sn", "4i", 0.1278, 0, 0.1962], ["Se", "4i", 0.1221, 0, 0.4277], ["Se", "4i", 0.3231, 0, 0.2588], ["S", "4g", 0, 0.2548, 0]], "relaxed_in": "r²SCAN+rVV10", "starting_structure": "a calculated one from the Open Quantum Materials Database"}, "values": {"r²SCAN_gap_without_the_coupling_eV": 2.31, "r²SCAN_gap_with_the_coupling_eV": 2.28, "valence_top_at": "zone-boundary point k = (0, 0, 0.5)", "conduction_bottom_at": "Γ", "valence_spin_splitting_meV": 0, "valence_spin_splitting_coefficient_α_eV_Å": 0, "conduction_spin_splitting_meV": 0, "conduction_spin_splitting_coefficient_α_eV_Å": 0}, "ground_state": {"method": "r²SCAN+rVV10", "program": "dft", "energy_above_hull_meV_per_atom": 4, "magnetic_order": "none"}, "notes_on_the_results": {"notes": ["Without the coupling, neither edge is a threefold level that lies clear of the other bands, so no split-off energy is given.", "The remaining notes are on the crystal's structure and ground state.", "The crystal's relaxation began in space group P-1 with 12 atoms in the primitive cell, and ended within 0.03 Å of the higher symmetry of space group C2/m."]}, "run_times": {"this_property": ["r²SCAN single point (12 atoms, 36 k-points): 24 s on 4 vCPUs (Intel Xeon).", "r²SCAN single point (12 atoms, 120 k-points): 20 s on 16 vCPUs (Intel Xeon).", "r²SCAN single point with band energies (12 atoms, 36 k-points, bands at 119 k-points): 10 s on 16 vCPUs (AMD EPYC).", "r²SCAN single point with band energies (12 atoms, 36 k-points, bands at 14 k-points): 25 s on 4 vCPUs (Intel Xeon).", "r²SCAN+SOC single point with band energies (12 atoms, 36 k-points, with a search for the band edges over many further k-points): 25 s on 16 vCPUs (Intel Xeon).", "Together these used 18 vCPU-minutes."]}}